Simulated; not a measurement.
{"formula": "ScInSe3", "space_group": "Cmc2_1", "property": "electronic permittivity and Born charges", "method": {"name": "HSE06 perturbation theory, with the ions held, on the structure from r²SCAN+rVV10", "program": "dft", "known_error": "In our tests of HSE06 on 19 crystals without moments, the electronic permittivity was typically 2% from the measured one, and at worst 35% too low."}, "notes": ["Those differ slightly, which adds to the error of any difference between the runs, and can by itself fail a check.", "The indices and the reflectance, at normal incidence, hold well below the gap and above the vibrations, and the polarisability is by Clausius and Mossotti's relation. A single permittivity is a mean over directions, and the single index and the reflectance follow from the mean electronic permittivity. The principal indices are listed lowest first, and the birefringence is their spread.", "Tensors have x along a and y in the plane of a and b, and a Born tensor is that of the atom at its site's listed position, with a row for each direction of the field. An element's sites are numbered in the structure's order.", "The structure's stability wasn't tested in HSE06."], "caution": "Some of these results are doubtful; see the notes after them.", "structure": {"cell": {"a": 3.884, "b": 19.191, "c": 6.852}, "sites": [["Sc", "4a", 0, 0.1662, 0], ["In", "4a", 0, 0.3608, 0.0144], ["Se", "4a", 0, 0.0838, 0.3145], ["Se", "4a", 0, 0.2454, 0.6566], ["Se", "4a", 0, 0.4135, 0.3617]], "relaxed_in": "r²SCAN+rVV10", "starting_structure": "a calculated one from the Alexandria database"}, "values": {"electronic_permittivity": 7.53, "refractive_index": 2.74, "principal_refractive_indices": [2.403, 2.876, 2.923], "birefringence": 0.52, "reflectance_below_the_gap": 0.217, "electronic_polarisability_Å3_per_formula_unit": 20.9, "electronic_permittivity_tensor": [[8.55, 0, 0], [0, 5.78, 0], [0, 0, 8.27]], "born_charges_e": [{"site": "Sc", "mean": 3.46, "tensor": [[4.36, 0, 0], [0, 1.92, 0.07], [0, -0.21, 4.09]]}, {"site": "In", "mean": 3.22, "tensor": [[3.88, 0, 0], [0, 2.02, -0.11], [0, -0.13, 3.77]]}, {"site": "Se1", "mean": -1.98, "tensor": [[-2.33, 0, 0], [0, -0.86, 0.06], [0, 0.32, -2.74]]}, {"site": "Se2", "mean": -2.64, "tensor": [[-3.2, 0, 0], [0, -2.0, 0.3], [0, 0.41, -2.72]]}, {"site": "Se3", "mean": -2.06, "tensor": [[-2.7, 0, 0], [0, -1.08, 0.11], [0, 0.3, -2.4]]}]}, "ground_state": {"method": "r²SCAN+rVV10", "program": "dft", "energy_above_hull_meV_per_atom": 62, "magnetic_order": "none"}, "notes_on_the_results": {"notes": ["The field's first k-mesh was too coarse, so HSE06's response is from a finer one.", "Light that passes straight through the layers has indices of 2.876 and 2.923, which differ by 0.047.", "Where the gap without exact exchange is narrow or closed, as it is here, HSE06's electronic permittivity can be far off.", "The remaining notes are on the crystal's structure and ground state.", "In a separate calculation of its elastic constants at 0 K, a strain lowered the structure's energy, so it came out mechanically unstable. These values are for it undistorted.", "At its size, the gap in r²SCAN+rVV10 is typically 20 to 40% too narrow, by our tests, and can be under half the real one."]}, "run_times": {"this_property": ["HSE06 single point (10 atoms, 36 k-points): 30 s on 16 vCPUs (AMD EPYC).", "HSE06 DFPT permittivity and Born charges with their ground state (10 atoms, 36 k-points): 11 min on 32 vCPUs (AMD EPYC).", "r²SCAN DFPT permittivity and Born charges with their ground state (10 atoms, 36 k-points): 81 s on 16 vCPUs (AMD EPYC).", "r²SCAN DFPT permittivity and Born charges with their ground state (10 atoms, 135 k-points, further k-points of its own for the field's response): 49 s on 16 vCPUs (Intel Xeon).", "HSE06 DFPT permittivity and Born charges with their ground state (10 atoms, 135 k-points, further k-points of its own for the field's response): 5.2 min on 32 vCPUs (AMD EPYC).", "Together these used 9.4 vCPU-hours."]}}